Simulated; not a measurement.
{"formula": "Mn", "space_group": "C2/m", "property": "altermagnetism and spin splitting", "method": {"name": "r²SCAN", "program": "dft", "known_error": "Its classing of a given order agreed with a second analysis for all 137 antiferromagnets in our tests, so it is as sure as the calculated order and structure."}, "notes": ["The remaining notes are on the crystal's structure and ground state.", "r²SCAN can give a metal moments that are too large, or that the real one lacks, and can choose the wrong order.", "r²SCAN's large moments on Mn made several metals' volumes over 5% too large in our tests."], "values": {"is_altermagnet": false, "largest_spin_moment_within_a_sphere_μB": 3.79}, "measured": ["Measured on Mn (γ): ordered moment 2.4 μB (for Mn, antiferromagnetic).", "Measured on Mn (α, I-43m): ordered moment 0.48 μB (for Mn, site III2, noncollinear antiferromagnetic state, Freeman-Watson form factor, neutron diffraction).", "Measured on Mn (α (A12), I-43m): ordered moment 0.5 μB (for Mn, 24g2 site)."], "structure": {"cell": {"a": 4.599, "b": 2.877, "c": 6.891, "beta": 104.79}, "sites": [["Mn", "2a", 0, 0, 0], ["Mn", "4i", 0.2631, 0, 0.6663]], "relaxed_in": "r²SCAN", "starting_structure": "a calculated one from the Alexandria database"}, "ground_state": {"method": "r²SCAN", "program": "dft", "energy_above_hull_meV_per_atom": 8, "magnetic_order": "antiferromagnetic"}, "notes_on_the_results": {"notes": ["In the calculated order, spins are opposed in all of the Mn2–Mn2 pairs at 2.68 Å and in all of the Mn1–Mn2 pairs at 2.70 Å. An element's sites are numbered as they come in the structure. The real crystal's pattern can be another.", "It isn't an altermagnet, since a translation takes one spin's atoms to the other's, which makes the two spins' bands the same at every k-point. None of the orders that were searched is one.", "The remaining notes are on the crystal's structure and ground state.", "The crystal's relaxation began in space group R-3m with 3 atoms in the primitive cell, and didn't keep that symmetry.", "Another structure of this formula, in space group Im-3m, lies 8 meV per atom below the crystal."]}}